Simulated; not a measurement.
{"formula": "Tl2CaCl4", "space_group": "Pbca", "property": "orbital make-up of the electronic states", "method": {"name": "r²SCAN+rVV10, with Löwdin's projections of the states", "program": "our DFT code", "known_error": "In our tests on 61 crystals, our DFT code and VASP agreed within 0.05 eV on a centre and 1 point on a share nine times in ten, but another choice of orbitals often changes a share by 10 to 60% of itself, and typically moves a centre by 0.1 eV, or by 0.3 for an early metal's d and 0.7 for a metal's p."}, "notes": ["Our DFT code projects the states on free atoms' orbitals, made orthogonal by Löwdin's method, and our own script averages over energy, so counts and shares are approximate.", "A shell's centre is the mean energy of the middle 80% of its filled states, over all its element's atoms, and its marks are the means around their 10% and 90% points. Its count includes its share of the bonds, so a formally empty shell has one too.", "Energies are from the valence-band top, and states are counted down to −17 eV. A shell may have gaps between its marks, so its centre is a mean and needn't be a level. Weight in a distant band can pull a mark far out, and the centre too.", "The shares of the highest filled and the lowest empty state are means over any states that are degenerate with them. Those within 0.3 eV can differ, since a flatter band nearby can outweigh that state.", "The rest of the states lies in shells that aren't named, such as most elements' outer s, or in no orbital, as between the atoms. Most metals' empty p shells aren't projected on, so their neighbours' counts and shares take in part of that weight.", "The empty d shell of Ca is projected on for the shares, and not for the counts.", "The d shell of Ca is wide enough to take in part of the neighbours' states, so its weight in the filled states can be too high.", "These states are calculated without spin–orbit coupling, which would split Tl 6p.", "The remaining notes are on the crystal's structure and ground state.", "Without spin–orbit coupling, the gap in r²SCAN+rVV10 of a halide of Tl or Pb is typically about 10% too narrow.", "With spin–orbit coupling a gap in r²SCAN+rVV10 is usually too narrow, so it needn't be nearer the real one than the gap without."], "caution": "The crystal's structure or ground state is in some doubt; see the notes after the results.", "structure": {"cell": {"a": 6.949, "b": 7.65, "c": 16.448}, "sites": [["Tl", "8c", -0.0104, 0.0806, 0.3467], ["Ca", "4a", 0, 0, 0], ["Cl", "8c", 0.0775, 0.0176, 0.8382], ["Cl", "8c", 0.1787, 0.1904, 0.5246]], "relaxed_in": "r²SCAN+rVV10", "starting_structure": "a calculated one from the Alexandria database"}, "values": {"filled_shells": {"Tl 6s": {"electrons_per_atom": 2.0, "centre_eV": -2.86, "lower_mark_eV": -4.1, "upper_mark_eV": -0.2}, "Tl 6p": {"electrons_per_atom": 0.7, "centre_eV": null, "lower_mark_eV": null, "upper_mark_eV": -1.1}, "Cl 3p": {"electrons_per_atom": 5.6, "centre_eV": -1.64, "lower_mark_eV": -2.9, "upper_mark_eV": -0.6}}, "shares_within_0.3_eV_of_the_valence_band_top_percent": {"Cl 3p": 65, "Tl 6s": 31, "Tl 6p": 2, "Ca 3d": 1, "the rest": 1}, "shares_within_0.3_eV_of_the_conduction_band_bottom_percent": {"Tl 6p": 81, "Cl 3p": 5, "Ca 3d": 3, "Tl 6s": 1, "the rest": 10}, "shares_of_the_highest_filled_state_percent": {"Cl 3p": 66, "Tl 6s": 31, "Ca 3d": 1, "Tl 6p": 1, "the rest": 1}, "shares_of_the_lowest_empty_state_percent": {"Tl 6p": 82, "Cl 3p": 4, "Ca 3d": 2, "Tl 6s": 1, "the rest": 11}}, "ground_state": {"method": "r²SCAN+rVV10", "program": "our DFT code", "energy_above_hull_meV_per_atom": 42, "magnetic_order": "none"}, "notes_on_the_results": {"notes": ["Part of Tl 6p lies far down, among the s bands, which pull its lower mark down to −13.8 eV, and can pull its centre too, which comes out at −3.95 eV, so neither is given as a value.", "The remaining notes are on the crystal's structure and ground state.", "Another structure of this formula, one built by analogy in space group Pbam, lies 30 meV per atom below the crystal."]}, "run_times": {"this_property": ["Our DFT code, r²SCAN+rVV10 single point with density of states, 2 runs (28 atoms, 48 k-points, 256-point k-mesh for the density of states): 2.3 to 2.4 min each on 16 vCPUs (Intel Xeon).", "Of these, the runs added for the analysis of the shells (methods run: r²SCAN+rVV10) used 37 vCPU-minutes.", "Of these, the runs added for the analysis of the band edges (methods run: r²SCAN+rVV10) used 38 vCPU-minutes.", "A calculation may also rest on runs that weren't added for it."]}}